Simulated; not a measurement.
{"formula": "Sr3CdIrO6", "space_group": "R-3c", "property": "Bader charges", "method": {"name": "r²SCAN, with Bader's analysis of the density", "program": "our DFT code", "known_error": "In our tests on over 100 crystals, our DFT code's and VASP's mean charges of an element differed by 0.01 e in the median, and by about 0.3 e at most, in perchlorates, where our DFT code's match a calculation with all the electrons."}, "notes": ["A Bader charge is not an oxidation state: in a salt it's usually smaller, and in an alloy it also counts how the atoms share the space.", "Our own script averages the atoms' charges, and gives any maximum of the density on a bond between two like atoms of a non-metal or metalloid to those atoms.", "The values leave out spin–orbit coupling.", "The remaining notes are on the crystal's structure and ground state.", "The ground state's two gaps alone don't show whether spin–orbit coupling has inverted the bands.", "The magnetic orders were compared without spin–orbit coupling, which is strong on Ir, and can change which is lowest.", "r²SCAN can choose the wrong magnetic order, or give one to a crystal that really has none."], "caution": "The crystal's structure or ground state is in some doubt; see the notes after the results.", "values": {"mean_charges_e": {"Sr": 1.59, "Cd": 1.17, "Ir": 1.61, "O": -1.26}, "mean_basin_volumes_Å3": {"Sr": 16.2, "Cd": 16.0, "Ir": 11.7, "O": 13.4}}, "structure": {"cell": {"a": 9.629, "c": 11.688}, "sites": [["Sr", "18e", 0.3625, 0, 0.25], ["Cd", "6a", 0, 0, 0.25], ["Ir", "6b", 0, 0, 0], ["O", "36f", 0.0215, 0.1776, 0.3946]], "relaxed_in": "r²SCAN", "starting_structure": "a calculated one from the Materials Project"}, "ground_state": {"method": "r²SCAN", "program": "our DFT code", "energy_above_hull_meV_per_atom": 0, "magnetic_order": "ferromagnetic", "kind_of_order_is_decided_in_this_method": false}, "notes_on_the_results": {"notes": ["The remaining notes are on the crystal's structure and ground state.", "The magnetic order is undecided, since the lowest states are too close to rank with confidence.", "A distortion to a lower symmetry strains the crystal by up to 0.9% and shifts atoms by up to 0.04 Å, which is averaged out in the structure that is given.", "Without a U, the gap in r²SCAN of a compound with moments on an open d shell can be several times too narrow."]}, "run_times": {"this_property": ["Our DFT code, r²SCAN single point with Bader charges (22 atoms, 288 k-points, spin-polarised): 83 s on 16 vCPUs (AMD EPYC)."]}}